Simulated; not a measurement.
{"formula": "MgFe2O4", "space_group": "Imma", "property": "relaxed structure and ground state", "method": {"name": "revPBE+D3", "program": "dft", "in_general": "The crystal is relaxed with density functional theory in a plane-wave PAW code, using revPBE+D3, with spin. That is revPBE, a GGA functional, with the D3(BJ) correction for dispersion forces. DFT starts from a learned potential's guess (PET-MAD or PET-OMat) where that lies near the starting structure, and from the starting structure too where the guess goes far. A few collinear magnetic orders are tried wherever a moment survives, and the relaxation keeps the starting symmetry unless such an order lowers it. All this is at 0 K, for perfectly ordered crystals, without zero-point energy, spin–orbit coupling or a Hubbard U.", "caveats": ["The ground state's runs didn't search the filling of the open d or f shell, so a state of lower energy, perhaps with a gap, may have been missed.", "The real crystal is a cubic spinel that is mostly inverse, with Mg and Fe mixed on the octahedral sites. This is an ordered model of the wholly inverse one, in Imma, whose a and b axes lie at 45° to the cube's."]}, "caution": "Some of these results are doubtful; see the notes after them.", "values": {"volume_Å3_per_atom": 10.4, "density_g_per_cm3": 4.56, "formation_energy_eV_per_atom": -1.715, "band_gap_eV": 0.0, "magnetic_order": "ferrimagnetic", "net_spin_moment_μB_per_formula_unit": 0.03, "largest_atomic_spin_moment_μB": 3.48}, "structure": {"cell": {"a": 5.881, "b": 5.963, "c": 8.306}, "sites": [["Mg", "4a", 0, 0, 0], ["Fe", "4c", 0.25, 0.25, 0.25], ["Fe", "4e", 0, 0.25, 0.6216], ["O", "8h", 0, 0.0108, 0.2508], ["O", "8i", 0.2417, 0.25, 0.0136]], "relaxed_in": "revPBE+D3", "starting_structure": "a guess, made by putting its elements into the structure of NiFe2O4 from the Materials Project", "before_relaxation": {"space_group": "Imma", "cell": {"a": 5.936, "b": 5.939, "c": 8.341}, "sites": [["Mg", "4a", 0, 0, 0], ["Fe", "4c", 0.25, 0.25, 0.25], ["Fe", "4e", 0, 0.25, 0.6225], ["O", "8h", 0, 0.0135, 0.2477], ["O", "8i", 0.2404, 0.25, 0.0084]]}}, "notes_on_the_results": {"notes": ["Relaxed MgFe₂O₄: space group Imma, 14 atoms in the primitive cell, 10.40 Å³ per atom, 4.56 g/cm³", "Neighbours: Mg has 6 O (4 at 2.06 and 2 at 2.08 Å) [MgO₆ octahedron, angles 86 to 94°]. Fe1 has 6 O (2 at 1.96 and 4 at 2.05 Å) [FeO₆ octahedron]. Fe2 has 4 O (2 at 1.88 and 2 at 1.89 Å) [FeO₄ tetrahedron]. O1 has 3 Fe (1 at 1.88 and 2 at 2.05 Å) and 1 Mg at 2.08 Å. O2 has 2 Fe at 1.89 and 1.96 Å and 2 Mg at 2.06 Å. The shortest Fe–Fe distance is 2.94 Å, Mg–Fe 2.95 Å and Mg–Mg 2.98 Å.", "Formation energy: −1.715 eV per atom, from hcp Mg (space group P6_3/mmc), ferromagnetic bcc Fe (space group Im-3m) and O₂ molecules.", "D3's coefficients for Fe aren't steady in this crystal. As its lengths go from 85% to 102%, their change moves D3's energy by 94 meV per atom, by the program s-dftd3. In our tests of HSE06+D3, crystals in which it moved by over 8 meV per atom typically came out 2% larger in volume than in r²SCAN+rVV10, and others 3% smaller. So this cell and its energy may be false.", "Magnetism: ferrimagnetic, with a net moment of 0.03 μB per formula unit (μ₀M = 0.005 T). Spins are parallel out to 2.94 Å, and opposed in all of the Fe1–Fe2 pairs at 3.42 Å and in all at 3.49 Å. The moments within atomic spheres, whose radii are about 0.4 of each atom's shortest bond and so grow with it, are Fe1 −3.48, Fe2 3.33, O1 −0.03, O2 0.04 μB.", "This is the lowest state found from 26 collinear starts. On one structure close to the final one, rougher runs with fewer k-points give the states these energies in meV per Fe, by the share of pairs that are opposed: this order (none of Fe1–Fe1 at 2.94 Å, all of Fe1–Fe2 at 3.42 Å, all at 3.49 Å and none of Fe2–Fe2 at 3.60 Å), −350; none of Fe1–Fe1 at 2.94 Å, none of Fe1–Fe2 at 3.42 Å, all at 3.49 Å and all of Fe2–Fe2 at 3.60 Å, −189; all of Fe1–Fe1 at 2.94 Å, half of Fe1–Fe2 at 3.42 Å, half at 3.49 Å and none of Fe2–Fe2 at 3.60 Å, −162; parallel (1.3 to 3.4 μB on Fe), 0. With each relaxed and with the full k-points, this state lies 211 meV per Fe below parallel spins. The list leaves out further states, from −153 up.", "Band gap (revPBE+D3): none, as the valence and conduction bands overlap, by at least 0.22 eV. The density of states at the Fermi level, averaged over about 0.1 eV, is 0.09 per eV per atom. Its spin polarisation is 5%, in favour of the majority spin. It isn't a half-metal: the minority spin has a gap of 0.74 eV, but the Fermi level lies 0.11 eV below it."], "on_the_method": {"caveats": ["D3's coefficients for Fe aren't steady in this crystal. As its lengths go from 85% to 102%, their change moves D3's energy by 94 meV per atom, by the program s-dftd3. In our tests of HSE06+D3, crystals in which it moved by over 8 meV per atom typically came out 2% larger in volume than in r²SCAN+rVV10, and others 3% smaller. So this cell and its energy may be false.", "D3's coefficients change steeply with this crystal's size, which may have given it a false cell, energy, modulus or magnetic order."]}}, "run_times": {"this_calculation": ["The learned potential PET-OMat, first guess at the structure, which DFT may not use (14 atoms): 10 s on 4 vCPUs (AMD EPYC).", "revPBE+D3 single point, 25 runs: from 6 s (14 atoms, 5×5×5 k-mesh, light settings) to 28 s (28 atoms, 64 k-points, spin-polarised, light settings) on 4 vCPUs, summing to 5.7 min.", "revPBE+D3 single point, 9 runs (spin-polarised): from 9 s to 25 s (both of those: 28 atoms, 64 k-points, light settings) on 16 vCPUs, summing to 2.0 min.", "revPBE+D3 relaxation, 7 runs (spin-polarised): from 21 s (14 atoms, 300 k-points, 7 steps) to 67 s (28 atoms, 160 k-points, 8 steps) on 16 vCPUs (Intel Xeon), summing to 4.9 min.", "revPBE+D3 single point with band energies, 5 runs (14 atoms, 576 k-points, spin-polarised): from 8 s (bands at 7 k-points) to 24 s (bands at 383 k-points) on 16 vCPUs, summing to 88 s.", "s-dftd3, D3 dispersion energies at several volumes (14 atoms): 1 s on 4 vCPUs (AMD EPYC).", "Together these used 2.6 vCPU-hours."]}}